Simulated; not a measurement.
{"material": "amorphous C₅₈H₂₃Si₁₃N₆ at 2.253 g/cm³", "family": "covalent amorphous films", "design": {"base": "C", "second": "N", "second_percent": 6, "third": "Si", "third_percent": 13, "fourth": "H", "fourth_percent": 23, "packing": 82}, "nominal_atomic_percent": {"C": 58.0, "H": 23.0, "N": 6.0, "Si": 13.0}, "method": "Learned potentials (NEPs) cooled 6 melts of about 118 atoms (starting temperature 4000 K) at 8.8 to 140 K/ps, at the design's density. Of several coolings of each, the amorphous one of lowest energy was annealed by the learned potential PET-MAD. The amorphous ones were 5 from NEP89. r²SCAN+rVV10 then relaxed each glass's atoms at 0 K. Springs hindered gas molecules from forming while it was hot, and where there is Si they also hinder any O from bonding to C or H. The density is an input. So fast a quench leaves far more dangling bonds than a real film has, and the composition may really crystallise or unmix. VASP then calculated the cells in r²SCAN+rVV10 at one k-point, without spin. A cell counts as relaxed if no force is over 0.15 eV/Å. A learned potential proposes how the ions follow a strain or a field, and directions in which it slides are pinned. That can leave one cell's modulus a fifth too high. The moduli are Voigt's averages, an upper bound. Neighbours are counted within 0.4 Å of the sum of their covalent radii but not across four-membered rings, and their means are over the atoms other than hydrogen. The mean bond length averages each kind of bond's median, and leaves out bonds to hydrogen. The formation energy is from the elements' crystals and molecules, whose runs had their own cutoff and k-meshes, with no correction. The electrons' responses are plain r²SCAN's. The spectrum is of independent electrons on a finer mesh, with the empty bands raised by HSE06's shift. The index is at 633 nm, from ε∞ in a finite field, with that spectrum's dispersion. A defect's absorption can pull a cell's index below √ε∞.", "check_against_measurements": {"summary": "Against measurements on deposited films, at their measured densities, this method's mean error, and its root-mean-square error in a change, were: Young's modulus 15% high and 31% (9 cases, and 4 with no value); index 31% high and 76% (10 cases, and 7 with no value); dielectric constant κ 4% low and 23% (13 cases, and 1 with no value). Over amorphous materials of all sorts, they were 1% high and 2% for 50 bond lengths, and 1% high and 13% for 53 coordination numbers. The index did no better than predicting no change. No formation energy or thermal conductivity was compared.", "properties": {"Young's modulus": {"bar": "missed, with an error in a change of 31%, against a bar of 22% and 143% for predicting no change", "least_change_taken_as_resolved": "37%"}, "dielectric constant κ": {"bar": "missed, with an error in a change of 23%, against a bar of 15% and 40% for predicting no change", "least_change_taken_as_resolved": "27%"}, "mean bond length": {"bar": "missed, with an error in a change of 2.7% among films, against a bar of 2% and 22% for predicting no change", "least_change_taken_as_resolved": "4%"}, "mean coordination number": {"bar": "missed, with an error in a change of 13% (15% among films), against a bar of 10% and 69% for predicting no change", "least_change_taken_as_resolved": "17%"}}, "failed": {"refractive index": "an error in a change of 76%, against a bar of 3.5% and 18% for predicting no change"}}, "caution": "Some of these results are doubtful; see the notes after them.", "density_g_per_cm3": {"mean": 2.253, "standard_error": 0.0, "cells": 5}, "youngs_modulus_gpa": {"mean": 182.01, "standard_error": 2.253, "cells": 5}, "mean_coordination": {"mean": 3.419, "standard_error": 0.014, "cells": 5}, "mean_bond_length_angstrom": {"mean": 1.621, "standard_error": 0.005, "cells": 5}, "formation_energy_ev_per_atom": {"mean": 0.177, "standard_error": 0.02, "cells": 5}, "pressure_gpa": {"mean": 3.101, "standard_error": 0.75, "cells": 5}, "reuss_lower_bound_on_youngs_modulus_gpa": 151.826, "neighbours": {"C": {"C": {"number": 2.434, "median_distance_angstrom": 1.454}, "H": {"number": 0.361, "median_distance_angstrom": 1.091}, "N": {"number": 0.021, "median_distance_angstrom": 1.368}, "Si": {"number": 0.522, "median_distance_angstrom": 1.889}}, "H": {"C": {"number": 0.911, "median_distance_angstrom": 1.091}, "N": {"number": 0.022, "median_distance_angstrom": 1.016}, "Si": {"number": 0.067, "median_distance_angstrom": 1.465}}, "N": {"C": {"number": 0.2, "median_distance_angstrom": 1.368}, "H": {"number": 0.086, "median_distance_angstrom": 1.016}, "Si": {"number": 2.6, "median_distance_angstrom": 1.751}}, "Si": {"C": {"number": 2.312, "median_distance_angstrom": 1.889}, "H": {"number": 0.117, "median_distance_angstrom": 1.465}, "N": {"number": 1.182, "median_distance_angstrom": 1.751}, "Si": {"number": 0.416, "median_distance_angstrom": 2.342}}}, "notes_on_the_results": {"remarks": ["1 of the 6 melts ended with crystallites or stacked layers, and is left out.", "Cell 1 gave no response to a field. Its gap in r²SCAN is under 0.25 eV, which is too narrow for a finite field.", "Cell 2 gave no response to a field. Its ε∞ was very uneven or far too large, as a level in the gap can make it, and is left out.", "Cell 3 gave no response to a field. Its gap in r²SCAN is under 0.25 eV, which is too narrow for a finite field.", "HSE06's highest filled and lowest empty levels at Γ, which may be a defect's, lie 0.59, 0.56, 0.30 eV apart in the cells. It puts the six levels on each side of the gap 0.54 eV further apart, on average, than r²SCAN does."]}, "run_times": ["melt and quenches on learned NEPs in LAMMPS, and an anneal on PET-MAD-S 1.6, 6 runs (116 to 119 atoms): 6,453 to 7,097 s each on 4 vCPUs (AMD EPYC).", "r²SCAN+rVV10 relaxation in VASP, 5 runs (116 to 119 atoms): 419 to 567 s each on 16 vCPUs (AMD EPYC, Intel Xeon).", "r²SCAN response to a field in VASP, with no result, 2 runs: 36 to 53 s each on 16 vCPUs (Intel Xeon).", "r²SCAN+rVV10 elastic constants in VASP, 5 runs (116 to 119 atoms): 634 to 971 s each on 16 vCPUs (AMD EPYC).", "HSE06 levels in VASP, 3 runs (117 to 119 atoms): 80 to 98 s each on 16 vCPUs (AMD EPYC).", "r²SCAN optical spectrum in VASP, 3 runs (117 to 119 atoms): 273 to 535 s each on 16 vCPUs (AMD EPYC, Intel Xeon).", "r²SCAN response to a field in VASP (119 atoms): 2,428 s on 16 vCPUs (AMD EPYC).", "r²SCAN+rVV10 force constants in VASP (119 atoms): 515 s on 16 vCPUs (AMD EPYC)."]}